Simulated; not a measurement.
{"property": "capture of carriers at a defect's level", "host": "monoclinic HfO₂", "formula": "HfO2", "space_group": "P2_1/c", "defect": "an interstitial F next to an interstitial F", "symbol": "F_i–F_i", "level": "(0/-1)", "method": "Every value is calculated by DFT, and not measured, in our plane-wave PAW DFT code. Each is under its method's name: the screened hybrid HSE06; DD-r²SCAN, which is r²SCAN with a share of 1/ε∞ = 0.22 of unscreened exact exchange; the middle-range hybrid HISS; or plain r²SCAN, whose gap is too narrow. The cell has 144 sites, on r²SCAN's lattice, with one mean-value k-point and smooth cutoffs centred on 510 eV (HSE06 and HISS) and 570 eV (DD-r²SCAN and r²SCAN). Each charge's start came from a search of many sites, shapes and spins in r²SCAN and HSE06, on an earlier build. HSE06 relaxed those starts. To find two states that a downhill path joins, one charge's structure is then given the other charge and relaxed. Each method relaxed both states at those spins, and followed each along the line through the minima, with closed shells kept unpolarised. Lower electronic states were searched for at both minima's structures, and not at the other points. The points take a looser SCF tolerance than the default, which moved a test's energy by under 0.2 meV. Where the carrier leaves its orbital on the defect, the difference of the two curves is extended as a straight line. Levels have Kumagai and Oba's correction (Phys. Rev. B 89, 195205), and count from that method's own band edges. The ions beyond the cell are added, as a second vibration that a point charge displaces, to the relaxation energies, Huang–Rhys factors, light, barriers and cross-sections. Cross-sections follow Alkauskas, Yan and Van de Walle (Phys. Rev. B 90, 075202), on each method's anharmonic curves. All take HSE06's electron–phonon coupling with the bands within 26 meV of the edge, uncorrected for the cell's charge, and a point charge's Sommerfeld factor at HSE06's harmonic mean mass. That analysis is by our own code. There is no spin–orbit coupling, dispersion term, vibrational entropy or narrowing of the gap by vibrations.", "lab_check": {"result": "This kind missed most of the marks that were set before it was compared with measurements. Only its levels passed. The figures are HSE06's, mostly for Si, Ge and GaN, and no gate oxide or silicon nitride was checked.", "levels": "Passed in HSE06 and DD-r²SCAN, and missed in the other two. 55 of 57 were found, and missed by 0.13 eV on average (10% of the gap), and by up to 0.67. DD-r²SCAN's missed by 0.13, HISS's by 0.18 and r²SCAN's by 0.28. Differences within a host missed by 0.14 eV, which is 90% of their mean size, though those over 0.2 eV had the right sign in 93% of pairs. The only three in oxides (Ga₂O₃ and ZnO) were all about 0.4 eV too shallow (34 to 71% of their depth). HSE06's gaps of GaN and AlN are 8% too narrow, and the other hybrids' 5 to 16% too wide. Oxides' gaps may be further off.", "relaxation_energies": "Missed. 20 were too large by 0.17 eV on average (53% of the measured mean), as an offset and not a factor, and the other hybrids' were larger still. In GaN about 0.07 eV of that comes from how the measured ones are defined. Changes within a host were good to 28%, and those over 0.1 eV had the right sign in 96% of pairs. Ten phonon energies were 37% too low, largely as they leave out the ions beyond the cell.", "light": "Missed. All 16 energies were too low, by 0.45 eV on average (17%; DD-r²SCAN's missed by 12% and HISS's by 11%) and by up to 1.3 in ZnO, though changes over 0.2 eV within a host all had the right sign. Ten widths in GaN were within 11% on average, but their order was unreliable.", "cross_sections": "Missed badly. 30 of 44 got a value. The 16 that release under three times their relaxation energy were off by a median factor of 10, and by up to 10⁵. The other 14 were off by a median factor of about 6,000, and by up to 10¹⁰ or more, nearly all too low, as were all 7 at attractive centres.", "barriers": "Missed. The cross-sections' own had a value for only 11, which missed by 0.02 eV on average, or as much as their size. Of the 16 classical barriers on the curves, 8 were under 0.1 eV, and the rest were 0.12 to 2.3 eV. So a high barrier or a small cross-section here doesn't show that the real capture is slow."}, "known_error": "A random sample, of 69 levels of 25 defects, was repeated in HSE06 in a cell about twice as large, at one k-point. In gaps over 2 eV the levels moved by 0.3% of the gap on average, the relaxation energies by 1.5% of their mean and the barriers by 5% of theirs. In narrower gaps those were 1.3%, 7% and 27%, the last mostly in a few cases. Cross-sections typically moved under twofold, but at worst by over 10⁵ (in Ge). By the later, fuller set of those repeats, about one in nine distances between the minima, and one in seven Huang–Rhys factors, moved by 10% or more. Searching 26 crossings in all coordinates changed their barriers by about 20% of their mean, and lowered 5 by over 0.1 eV. In a small cell, VASP's HSE06 repeated 172 sums of the two relaxation energies to 0.3% of their mean in the wider gaps, and to 0.5% in the narrower. In one more it ended in another electronic state, and was 55% higher. A barrier that rests on an extended curve is rough. Searching 61 defects again, with three times the random moves, found a lower state at 7 of their 183 stable charges (4%).", "definitions": "Q is the mass-weighted distance along the straight line from the higher charge's minimum (x = 0) to the lower's (x = 1). A charge's relaxation energy is its energy at the other's structure above its own minimum. Its phonon energy is from the cell's curvature along Q about that minimum, and its Huang–Rhys factor counts the phonons in its relaxation. A barrier on the curves is the least classical energy at which the two states meet, with the carrier at its band's edge. Tunnelling or a crossing off the line can make a real activation energy far lower, and a repulsive centre's field adds to it. Marcus's is (released − λ)²/4λ, for the mean relaxation energy λ, where the two are within twofold. A capture is inverted if it releases more than the final charge's relaxation energy. Light's energies are vertical ones, between the level and that band's edge. They're given where they lie in the gap and both charges keep the carrier on the defect, and don't show that it glows. A width is at half height, for a Gaussian. It takes one vibration along the line for all those in the cell, and so is narrower than they would give wherever soft and stiff ones both take part. A cross-section is for direct capture by many phonons alone, into one final structure, and is the coefficient over √(3kT/m), with the density-of-states mass. It leaves out capture through excited or hydrogen-like states, other vibrations, Auger capture and light, so a real one can be far larger. The carrier is taken to be in its band, though many oxides trap holes by themselves. A host's atom between the sites, with an empty site beside it, has sometimes just swung aside by about 1 Å, with its bonds whole. A small v is a vacancy.", "notes_with_values_in_HSE06_unless_they_name_another_method": ["In this host HSE06 traps a hole with no defect, about 0.11 eV from its band's edge. So a defect binds one only by as much as its level is deeper than that.", "Some of these results are doubtful; see the notes after them."], "band_gap_eV": {"HSE06": 5.72, "DD-r²SCAN": 6.58, "HISS": 6.58, "r²SCAN": 4.59}, "level_above_valence_band_eV": {"HSE06": 2.89, "DD-r²SCAN": 3.21, "HISS": 3.52, "r²SCAN": 1.91}, "distance_between_the_minima_u½Å": {"HSE06": 4.26, "DD-r²SCAN": 4.24, "HISS": 4.2, "r²SCAN": 4.37}, "longest_move_of_an_atom_Å": {"HSE06": 0.37, "DD-r²SCAN": 0.38, "HISS": 0.37, "r²SCAN": 0.38}, "part_of_each_relaxation_energy_from_ions_beyond_the_cell_eV": 0.28, "states": [{"charge": 0, "net_spin_μB": 0, "structure_in_HSE06": "One F lies between the sites, with 1 F at 2.21 Å, 3 Hf at 2.27 to 2.36 Å and 7 O at 2.37 to 2.86 Å. One F lies 0.90 Å from a 3-fold site of O, with 3 Hf at 2.16 to 2.35 Å, 1 F at 2.21 Å and 5 O at 2.37 to 2.60 Å. One O lies 0.81 Å from a 3-fold site of O, with 1 O at 1.45 Å and 3 Hf at 2.17 to 2.54 Å.", "relaxation_energy_eV": {"HSE06": 2.72, "DD-r²SCAN": 2.8, "HISS": 3.14, "r²SCAN": 2.12}, "phonon_energy_meV": {"HSE06": 46, "DD-r²SCAN": 47, "HISS": 51, "r²SCAN": 42}, "Huang_Rhys_factor": {"HSE06": 56.0, "DD-r²SCAN": 57.0, "HISS": 60.0, "r²SCAN": 47.0}}, {"charge": -1, "net_spin_μB": 1, "structure_in_HSE06": "One O lies between the sites, with 3 O at 1.98 to 2.53 Å and 4 Hf at 2.12 to 2.86 Å. One F lies between the sites, with 1 F at 2.22 Å, 3 Hf at 2.28 to 2.36 Å and 7 O at 2.37 to 2.86 Å. One F lies 0.92 Å from a 3-fold site of O, with 3 Hf at 2.14 to 2.39 Å, 1 F at 2.22 Å and 5 O at 2.37 to 2.61 Å.", "relaxation_is_a_rough_one_from_an_extended_curve_in": "HSE06, DD-r²SCAN, HISS and r²SCAN", "relaxation_energy_eV": {"HSE06": 3.88, "DD-r²SCAN": 4.0, "HISS": 4.32, "r²SCAN": 3.47}, "phonon_energy_meV": {"HSE06": 35, "DD-r²SCAN": 35, "HISS": 37, "r²SCAN": 32}, "Huang_Rhys_factor": {"HSE06": 110.0, "DD-r²SCAN": 110.0, "HISS": 110.0, "r²SCAN": 100.0}}], "electron_capture": {"reaction": "F_i–F_i(0) + e⁻ → F_i–F_i(-1)", "centre": "neutral", "energy_released_eV": {"HSE06": 2.83, "DD-r²SCAN": 3.37, "HISS": 3.05, "r²SCAN": 2.68}, "barrier_rests_on_an_extended_curve_in": "HSE06, DD-r²SCAN, HISS and r²SCAN", "barrier_on_the_curves_eV": {"HSE06": 0.08, "DD-r²SCAN": 0.03, "r²SCAN": 0.05}, "Marcus's_barrier_eV": {"HSE06": 0.02, "DD-r²SCAN": 0.0, "HISS": 0.03, "r²SCAN": 0.0}, "absorbed_light_that_frees_the_carrier_eV": {"HSE06": 5.55, "DD-r²SCAN": 6.17, "HISS": 6.19}, "doubts_on_the_cross_section": "The coupling along the line is very weak, as it is where symmetry forbids it, so other vibrations, or a band just past the edge, may carry the capture.", "direct_multiphonon_cross_section_at_300_K_cm²": {"HSE06": 6.5e-18, "DD-r²SCAN": 3.3e-17, "HISS": 3e-18, "r²SCAN": 1.8e-17}, "its_range_among_the_hybrids_in_decades": 1.0, "in_HSE06": {"coupling_eV_per_u½Å": 0.0019, "coupling_taken_at": "F_i–F_i(-1)", "Sommerfeld_factor_at_300_K": 1.0, "coefficient_at_300_K_cm³_per_s": 6.1e-11, "cross_section_cm²": {"150 K": 4.6e-18, "450 K": 8.4e-18}, "its_activation_energy_near_300_K_eV": 0.02}}, "hole_capture": {"reaction": "F_i–F_i(-1) + h⁺ → F_i–F_i(0)", "centre": "attractive", "energy_released_eV": {"HSE06": 2.89, "DD-r²SCAN": 3.21, "HISS": 3.52, "r²SCAN": 1.91}, "barrier_on_the_curves_eV": {"HSE06": 0.01, "DD-r²SCAN": 0.03, "HISS": 0.02, "r²SCAN": 0.01}, "Marcus's_barrier_eV": {"HSE06": 0.01, "DD-r²SCAN": 0.0, "HISS": 0.0, "r²SCAN": 0.07}, "emitted_light_eV": {"HSE06": 0.17, "DD-r²SCAN": 0.41, "HISS": 0.39}, "no_cross_section": "No usable electron–phonon coupling was obtained."}, "agreement_between_methods": {"the_level_lies": {"in the gap's upper half": "HSE06 and HISS", "in the gap's lower half": "DD-r²SCAN and r²SCAN"}, "the_lower_barrier_on_the_curves_is": {"the hole's": "HSE06 and HISS", "neither, within 0.05 eV or both too high": "DD-r²SCAN and r²SCAN"}, "the_electron's_capture_is": {"not inverted": "HSE06, DD-r²SCAN, HISS and r²SCAN"}, "the_hole's_capture_is": {"inverted": "HSE06, DD-r²SCAN and HISS", "not inverted": "r²SCAN"}, "range_of_λ_among_the_hybrids_as_percent_of_its_mean": 12}, "atoms_in_HSE06": {"orbital_that_takes_the_carrier": "By Löwdin's projections at x = 0.5 and one k-point, which can make like atoms differ, it has 44% on O1 (mostly p) and 43% on O2 (mostly p), and 2% on the half of the atoms that is furthest from the defect.", "bonds_and_near_distances_that_change_most_Å_from_0_to_-1": ["O1–O2 1.454 → 1.979", "Hf8–O1 3.036 → 2.593", "O1–Hf7 2.540 → 2.857", "O2–Hf9 3.118 → 2.901", "Hf2–O8 2.124 → 2.275", "Hf3–O9 2.160 → 2.284"], "columns": "atom | place at x = 0, in Å from the defect's middle | move to x = 1, in Å | moments at x = 0 and 1, in μB | Bader charges likewise", "nearest_atoms": ["O1 | -0.08 2.58 1.62 | 0.11 -0.10 -0.34 | 0.00 0.46 | -0.73 -1.06", "F1 | 0.47 -0.66 -1.61 | -0.01 0.00 0.02 | 0.00 0.00 | -0.82 -0.82", "F2 | -0.38 -1.92 -0.01 | -0.01 -0.03 -0.01 | 0.00 0.00 | -0.81 -0.81", "O2 | -0.71 3.55 2.50 | -0.06 0.11 0.15 | 0.00 0.45 | -0.74 -1.07", "Hf1 | 1.16 -2.79 -1.25 | -0.01 -0.01 0.00 | 0.00 0.00 | 2.81 2.80", "Hf2 | -2.14 1.94 1.84 | 0.18 0.08 -0.02 | 0.00 0.00 | 2.78 2.78", "Hf3 | 0.77 4.64 1.37 | -0.09 -0.09 0.03 | 0.00 0.00 | 2.77 2.76", "Hf4 | -1.69 -0.18 -0.77 | -0.02 -0.01 0.00 | 0.00 0.00 | 2.80 2.79", "Hf5 | 1.54 -0.60 -3.70 | -0.01 0.00 0.01 | 0.00 0.00 | 2.79 2.78", "Hf6 | 0.76 -0.61 1.58 | 0.01 0.01 -0.01 | 0.00 0.00 | 2.77 2.77", "O3 | -0.48 -2.04 2.36 | 0.01 -0.01 -0.01 | 0.00 0.00 | -1.34 -1.34", "O4 | 0.55 -2.36 -3.26 | -0.02 0.00 0.01 | 0.00 0.00 | -1.35 -1.35", "O5 | -0.67 1.51 -1.35 | -0.03 0.00 0.00 | 0.00 0.00 | -1.35 -1.35", "O6 | -0.99 0.31 1.10 | -0.02 -0.05 0.00 | 0.00 0.01 | -1.35 -1.34", "Hf7 | 0.32 2.43 4.12 | -0.01 0.04 0.00 | 0.00 0.00 | 2.78 2.77", "Hf8 | 1.15 2.43 -1.16 | -0.05 0.00 0.07 | 0.00 0.02 | 2.78 2.77", "O7 | -0.92 3.84 4.91 | -0.03 -0.05 0.09 | 0.00 0.03 | -1.35 -1.33", "O8 | -3.69 0.87 2.83 | 0.03 0.02 0.00 | 0.00 0.00 | -1.41 -1.42", "O9 | 1.83 6.13 0.22 | 0.00 0.00 0.00 | 0.00 0.00 | -1.40 -1.40", "Hf9 | -2.59 4.99 4.53 | 0.02 -0.02 -0.02 | 0.00 0.01 | 2.77 2.78"]}, "curves_in_HSE06": {"columns": "x | Q in u½Å | the cell's energy in eV above its own minimum, of F_i–F_i(0) | of F_i–F_i(-1). Brackets mark a point that the curve leaves out, as one charge's electrons are changing their state there or before it, and a dash one that wasn't obtained.", "points": ["-0.61 | -2.60 | 2.648 | (5.607)", "-0.47 | -2.02 | 1.440 | (4.405)", "-0.33 | -1.41 | 0.632 | (3.602)", "-0.20 | -0.84 | 0.203 | (3.178)", "0.00 | 0.00 | 0.000 | (2.982)", "0.25 | 1.07 | 0.245 | 1.954", "0.50 | 2.13 | 0.841 | 0.793", "0.75 | 3.20 | 1.615 | 0.179", "1.00 | 4.26 | 2.435 | 0.000", "1.22 | 5.18 | 3.100 | 0.112", "1.51 | 6.43 | (3.811) | 0.557", "1.84 | 7.85 | – | 1.306", "2.33 | 9.96 | – | 2.746"]}, "host_crystal": {"primitive_cell_Å": ["5.1136 0.0000 -0.0068", "0.0000 5.1816 0.0000", "-0.8647 0.0000 5.2237"], "supercell_matrix": [[-1, 2, -1], [1, 2, 1], [2, -1, -1]], "nearest_image_Å": 12.4, "means_over_directions_in_r²SCAN": {"optical_permittivity": 4.55, "static_permittivity": 17.6, "mean_longitudinal_optical_phonon_meV": 83}, "masses_of_one_band_and_valley_in_HSE06": {"electron": {"density_of_states": 1.6, "harmonic_mean": 1.3}, "hole": {"density_of_states": 3.1, "harmonic_mean": 2.7}}}, "notes_on_the_results": {"notes_with_values_in_HSE06_unless_they_name_another_method": ["At the other charge's structure F_i–F_i(0) has a lower electronic state than the one whose values are given: by 0.17 eV in DD-r²SCAN (net spin 0 μB), 0.24 eV in HISS (net spin 0 μB) and 0.08 eV in r²SCAN (net spin 0 μB).", "In F_i–F_i(0) the pair has rearranged.", "F_i–F_i(-1) is never the lowest charge (a negative U), by at least 0.72 eV: 0 and -2 are equal at 2.16 eV from the valence band's edge."]}, "run_times": ["HSE06 relaxation and search for lower electronic states in our DFT code, 3 runs (146 atoms): 33 to 41 s each on one H100.", "HSE06 in our DFT code: both charges' relaxations, the points of both curves, and the searches for lower electronic states (146 atoms): 284 s on one H100.", "HSE06 relaxation of the perfect supercell, and band edges in the primitive cell, in our DFT code (144 atoms): 19 s on one H200.", "HSE06 electron–phonon couplings with the band edges in our DFT code (146 atoms): 118 s on one H100.", "DD-r²SCAN in our DFT code: both charges' relaxations, the points of both curves, and the searches for lower electronic states (146 atoms): 402 s on one H100.", "DD-r²SCAN relaxation of the perfect supercell, and band edges in the primitive cell, in our DFT code (144 atoms): 26 s on one H200.", "HISS in our DFT code: both charges' relaxations, the points of both curves, and the searches for lower electronic states (146 atoms): 465 s on one H100.", "HISS relaxation of the perfect supercell, and band edges in the primitive cell, in our DFT code (144 atoms): 49 s on one H200.", "r²SCAN in our DFT code: both charges' relaxations, the points of both curves, and the searches for lower electronic states (146 atoms): 1,674 s on 32 vCPUs (AMD EPYC 9755).", "r²SCAN relaxation of the perfect supercell, and band edges in the primitive cell, in our DFT code (144 atoms): 21 s on 32 vCPUs (AMD EPYC)."]}